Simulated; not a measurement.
{"title": "Cl* + H* → HCl(g), at neighbouring atoms of two dimers in one row (Ge–Cl and Ge–H) on Ge₀.₈₇₅Sn₀.₁₂₅(001)-2×1, strained to the lattice of Ge (−1.9%)", "sort": "recombinative desorption", "process": "epitaxy on Ge₀.₈₇₅Sn₀.₁₂₅ from the vapour, or its doping, pretreatment or contamination", "equation": "Cl* + H* → HCl(g)", "surface": "Ge₀.₈₇₅Sn₀.₁₂₅(001)-2×1, strained to the lattice of Ge (−1.9%): rows of dimers, eight to a cell. It is clean but for the reacting site. The site is neighbouring atoms of two dimers in one row (Ge and Ge), of which the first bears Cl and the second H. In the equation, * marks a group on the surface.", "series": [{"series": "recombinative desorption, as the crystal changes (reaction: Cl* + H* → HCl(g); face: (001)-2×1; cover of the other sites: none; strain: that of growth on Ge; at neighbouring atoms of two dimers in one row (Ge–Cl and Ge–H))", "what_changes": "the crystal", "here": "Ge₀.₈₇₅Sn₀.₁₂₅"}, {"series": "recombinative desorption, as the reaction changes (crystal: Ge₀.₈₇₅Sn₀.₁₂₅; face: (001)-2×1; cover of the other sites: none; site: neighbouring atoms of two dimers in one row; strain: that of growth on Ge)", "what_changes": "the reaction", "here": "Cl* + H* → HCl(g), at neighbouring atoms of two dimers in one row (Ge–Cl and Ge–H)"}, {"series": "recombinative desorption, as the site changes (reaction: Cl* + H* → HCl(g); crystal: Ge₀.₈₇₅Sn₀.₁₂₅; face: (001)-2×1; cover of the other sites: none; strain: that of growth on Ge)", "what_changes": "the site", "here": "at neighbouring atoms of two dimers in one row (Ge–Cl and Ge–H)"}, {"series": "recombinative desorption, as the cover of the other sites changes (reaction: Cl* + H* → HCl(g); crystal: Ge₀.₈₇₅Sn₀.₁₂₅; face: (001)-2×1; strain: that of growth on Ge; at neighbouring atoms of two dimers in one row (Ge–Cl and Ge–H))", "what_changes": "the cover of the other sites", "here": "none"}], "method": {"slab": "The slab has 7 atomic layers, and was built, before its strain, at the weighted mean of the r²SCAN+rVV10 lattice constants of Ge and Sn. Its atoms are in one fixed random arrangement, apart from the site's, and other arrangements would give other values. Its lowest two layers are held, as is the underside's ending of H. The top's reconstruction and cover were chosen, and weren't tested against others. For this record DFT relaxed all but the 64 held atoms of the slab's 146 (Sn₁₄Ge₉₈H₃₃Cl), in a periodic cell of 16.00 by 16.00 Å at 90° (2.56 nm²) that is 25 Å high.", "dft": "Plane-wave PAW DFT in our DFT code, with a cutoff of 510 eV (around which the plane waves fade out), the single k-point (0.25, 0.25), Gaussian smearing of 0.02 eV and a dipole correction. Each gas is one molecule in a box, at the same cutoff. Structures were converged on r²SCAN+rVV10's own forces, to 0.03 eV/Å unless a doubt says otherwise, by our optimiser, in which a learned potential only chooses the next point. Each energy is then a single point with a search for lower electronic states, magnetic ones included. The values in HSE06-D3(BJ), rev-vdW-DF2 and RPBE are such single points on r²SCAN+rVV10's structures, and not those methods' own minima or saddles. RPBE has no dispersion term, so can put a state that dispersion binds, as it does a large adsorbed molecule, far too high.", "search": "Paths were searched with the potential PET-MAD (PET-MAD-S 1.6, learned from r²SCAN without spin), with D3(BJ) added. From 1 choice of reacting atoms it relaxed 240 poses with the bonds half made, tried to climb from 1 of them to saddles, and drove the bonds from 30 other starts, and found 5 paths, repeats included. One of the lowest paths was then tried in DFT. Each saddle has a negative curvature in DFT, and was followed down on both sides. A lower path, or another reaction altogether, may exist.", "zero_point_terms": "They are harmonic, from the vibrations of 9 atoms at and around the reacting bonds, with all the others held. Each is for r²SCAN+rVV10's own states, and needn't suit a method whose value is between others.", "warnings": "The optimiser's points go through the program's interface for dynamics, which can warn of a trajectory's energy whenever the search jumps to an unrelated structure. A real change of electronic state at a given structure shows against its single point, and is then listed as a doubt."}, "known_errors": ["This sort of step missed our check against measurements. Against 6 measured barriers to the desorption of H₂ from Si, Ge and diamond, and of HCl and HBr from Ge, with zero-point terms added and the lowest of our mechanisms for each, r²SCAN+rVV10 was off by 0.33 eV on average (15% of their mean size), and too high in 4. On the same structures the error was 0.34 eV (15%) in HSE06-D3(BJ), 0.43 eV (19%) in rev-vdW-DF2, 0.49 eV (21%) in RPBE. Of 8 differences over 0.3 eV between those cases, r²SCAN+rVV10 had the right sign in 8, and was off by 0.63 eV (39%) on average. Most of the references rest on desorption peaks with an assumed prefactor, and are uncertain by about 15%. The largest misses, on diamond, are each for one mechanism. ", "In 94 random steps of this kind, a second search with two to four times the tries found a path more than 0.1 eV lower, or one with no barrier, in 6, where barriers averaged 1.0 eV. Six slower ones hadn't ended, and neither search can find a mechanism that wasn't among its routes.", "On our structures, mostly of non-metals, VASP's single points repeated 133 of r²SCAN+rVV10's barriers to 0.008 eV on average (1% of their mean size), and 159 reaction energies to 0.012 eV (1%). A finer k-mesh moved such values by under 0.01 eV on average (under 1%), and by 0.17 eV at most.", "Energies are electronic ones, extrapolated to no smearing, with no zero-point, thermal or entropy terms and no spin–orbit coupling. They hold for this slab and coverage, and the slab's size wasn't varied for this case."], "doubts": ["Some of these results are doubtful; see the notes after them."], "reacting_bonds": {"site_and_mechanism": "the two groups join and leave", "bonds_to_form": ["Cl146–H145"], "bonds_to_break": ["Ge15–H145"], "bonds_free_to_break_or_stay": ["Ge11–Cl146"]}, "outcome": "One saddle was found on the path. The path's largest rise is from the surface before the step to the products apart.", "values": [{"quantity": "barrier", "definition": "The energy of the saddle less that of the surface before the step. The path itself starts 0.36 eV above the latter, and no barrier between those two was calculated.", "eV": {"r²SCAN+rVV10": 1.5, "HSE06-D3(BJ)": 1.41, "rev-vdW-DF2": 1.23, "RPBE": 1.21}, "agreement": "The slab's 3 methods with dispersion span 0.27 eV, or 18% of r²SCAN+rVV10's value.", "zero_point_term_to_add_eV": {"r²SCAN+rVV10": -0.03}}, {"quantity": "largest rise", "definition": "Each method's own largest rise from one state to a later one, between the reactants and the products, among the states that it calculated. In r²SCAN+rVV10 it's from the surface before the step to the products apart.", "eV": {"r²SCAN+rVV10": 1.81, "HSE06-D3(BJ)": 1.72, "rev-vdW-DF2": 1.47, "RPBE": 1.21}, "agreement": "The slab's 3 methods with dispersion span 0.34 eV, or 19% of r²SCAN+rVV10's value.", "zero_point_term_to_add_eV": {"r²SCAN+rVV10": -0.05}}, {"quantity": "reaction energy", "definition": "The energy of the products apart less that of the surface before the step. It's negative where the step releases energy. The surface after is the lowest of 3 relaxed forms.", "eV": {"r²SCAN+rVV10": 1.81, "HSE06-D3(BJ)": 1.72, "rev-vdW-DF2": 1.47, "RPBE": 1.16}, "agreement": "The slab's 3 methods with dispersion agree on the sign, and span 0.34 eV, or 19% of r²SCAN+rVV10's value. RPBE, without dispersion, has the same sign as r²SCAN+rVV10.", "zero_point_term_to_add_eV": {"r²SCAN+rVV10": -0.05}}, {"quantity": "reaction energy before anything leaves", "definition": "The energy of the path's end less that of the surface before the step.", "eV": {"r²SCAN+rVV10": 1.51, "HSE06-D3(BJ)": 1.41, "rev-vdW-DF2": 1.23, "RPBE": 1.21}, "agreement": "The slab's 3 methods with dispersion agree on the sign, and span 0.28 eV, or 19% of r²SCAN+rVV10's value. RPBE, without dispersion, has the same sign as r²SCAN+rVV10.", "zero_point_term_to_add_eV": {"r²SCAN+rVV10": -0.03}}, {"quantity": "desorption energy of what leaves", "definition": "The energy of the products apart less that of the path's end. It includes the surface's relaxation afterwards, and no barrier to it was searched for.", "eV": {"r²SCAN+rVV10": 0.3, "HSE06-D3(BJ)": 0.31, "rev-vdW-DF2": 0.24, "RPBE": -0.05}, "agreement": "The slab's 3 methods with dispersion agree on the sign, and span 0.07 eV, or 23% of r²SCAN+rVV10's value. RPBE, without dispersion, has the opposite sign to r²SCAN+rVV10.", "zero_point_term_to_add_eV": {"r²SCAN+rVV10": -0.03}}], "rate_constants": {"about": "log₁₀ of rates in s⁻¹ over one saddle at one site, by harmonic transition-state theory. Each takes its method's energies, and r²SCAN+rVV10's quantum vibrations of the atoms that the zero-point terms cover, with those under 50 cm⁻¹ raised to that. The spread is that of the methods with dispersion. It isn't the whole error, since tunnelling, other paths, anharmonic motion and the other atoms' entropy are left out. None is given where a barrier is too low for the theory, or from a molecule that the method binds by under 3kT. They haven't been checked against measurements, and aren't rates of growth or etching.", "tables": [{"of": "From the surface before the step over the saddle. The products lie above this saddle, so the whole step can be far slower.", "rates": [{"celsius": 300, "log10_per_second": {"r²SCAN+rVV10": 1.0, "HSE06-D3(BJ)": 1.9, "rev-vdW-DF2": 3.5, "RPBE": 3.6}, "spread_in_decades": 2.5}, {"celsius": 400, "log10_per_second": {"r²SCAN+rVV10": 3.0, "HSE06-D3(BJ)": 3.8, "rev-vdW-DF2": 5.1, "RPBE": 5.2}, "spread_in_decades": 2.1}, {"celsius": 500, "log10_per_second": {"r²SCAN+rVV10": 4.5, "HSE06-D3(BJ)": 5.2, "rev-vdW-DF2": 6.3, "RPBE": 6.4}, "spread_in_decades": 1.8}]}]}, "notes": ["Where two minima follow each other on the path, the saddle between them wasn't located. They can differ in conformation or in bonding."], "states": {"about": "All of these are r²SCAN+rVV10's, unless a key names another method. An atom's number is its place in the cell, and a bonded neighbour is any atom within about 1.3 times the sum of the covalent radii, which at a saddle can be a mere contact. Energies count from the surface before the step, with any arriving gas far away. An imaginary wavenumber is from DFT's curvature along a direction that the optimiser's model gave, so its size is a lower limit. Stiff vibrations are the harmonic ones above 1300 cm⁻¹, of the atoms around the reacting bonds alone. Bader's charges are left out where their basins were doubtful, and on a slab with covalent bonds between like atoms, where their signs can mislead. Löwdin's are on another scale, and are too positive by the electrons that their orbitals miss, as their mean shows. A slab's gap and edges are those of the whole thin slab at its k-points, surface states and underside included, so they aren't the material's own. Those points omit Γ, so they can overstate even the slab's gap, and serve only to compare states. Where a molecule has no bound empty level, its LUMO is a state of its box. The dipole is the whole cell's, and is positive where its positive end is on top.", "in_order": [{"state": "the surface before the step", "is": "a minimum", "energy_eV": 0.0, "lengths_Å": {"Cl146–H145": 3.74, "Ge15–H145": 1.53, "Ge11–Cl146": 2.21}, "stiff_vibrations_per_cm": [2076], "bonded_neighbours_Å": {"Ge11": "Cl146 2.21, Ge27 2.43, Sn23 2.63, Sn12 2.76", "Ge15": "H145 1.53, Ge31 2.42, Ge27 2.42, Ge16 2.47", "H145": "Ge15 1.53", "Cl146": "Ge11 2.21"}, "loewdin_charges_e": {"Ge11": 0.18, "Ge15": 0.11, "H145": 0.0, "Cl146": -0.29, "mean of all atoms": 0.03}, "gap_eV": {"r²SCAN+rVV10": 0.69, "HSE06-D3(BJ)": 1.04}, "band_edges_from_the_vacuum_eV": {"r²SCAN+rVV10": {"highest_filled": -5.15, "lowest_empty": -4.46}, "HSE06-D3(BJ)": {"highest_filled": -5.26, "lowest_empty": -4.22}}, "dipole_e_Å": -0.18}, {"state": "the path's start", "is": "a minimum", "energy_eV": 0.36, "lengths_Å": {"Cl146–H145": 3.68, "Ge15–H145": 1.54, "Ge11–Cl146": 2.21}}, {"state": "intermediate 1", "is": "a minimum", "energy_eV": 0.0, "lengths_Å": {"Cl146–H145": 3.75, "Ge15–H145": 1.53, "Ge11–Cl146": 2.21}}, {"state": "the saddle", "is": "a saddle", "energy_eV": 1.5, "lengths_Å": {"Cl146–H145": 1.29, "Ge15–H145": 3.63, "Ge11–Cl146": 2.88}, "angles_deg": {"Ge15–H145–Cl146": 106, "Ge11–Cl146–H145": 92}, "imaginary_wavenumber_per_cm": 176, "stiff_vibrations_per_cm": [2890], "bonded_neighbours_Å": {"Ge11": "Ge27 2.42, Sn23 2.61, Sn12 2.75", "Ge15": "Ge16 2.50, Ge27 2.50, Ge31 2.51", "H145": "Cl146 1.29", "Cl146": "H145 1.29"}, "loewdin_charges_e": {"Ge11": 0.08, "Ge15": -0.13, "H145": 0.28, "Cl146": -0.06, "mean of all atoms": 0.03}, "gap_eV": {"r²SCAN+rVV10": 0.65, "HSE06-D3(BJ)": 1.01}, "dipole_e_Å": 0.15}, {"state": "intermediate 2", "is": "a minimum", "energy_eV": 1.44, "lengths_Å": {"Cl146–H145": 1.31, "Ge15–H145": 4.89, "Ge11–Cl146": 2.95}}, {"state": "the path's end", "is": "a minimum", "energy_eV": 1.51, "lengths_Å": {"Cl146–H145": 1.29, "Ge15–H145": 5.31, "Ge11–Cl146": 2.9}, "stiff_vibrations_per_cm": [2903], "bonded_neighbours_Å": {"Ge11": "Ge27 2.41, Sn23 2.61, Sn12 2.75", "Ge15": "Ge16 2.50, Ge27 2.50, Ge31 2.51", "H145": "Cl146 1.29", "Cl146": "H145 1.29"}, "loewdin_charges_e": {"Ge11": 0.08, "Ge15": -0.12, "H145": 0.28, "Cl146": -0.06, "mean of all atoms": 0.03}, "gap_eV": {"r²SCAN+rVV10": 0.65, "HSE06-D3(BJ)": 1.01}, "dipole_e_Å": 0.19}, {"state": "the surface after the step", "is": "a minimum", "bonded_neighbours_Å": {"Ge11": "Ge27 2.41, Sn23 2.59, Sn12 2.73", "Ge15": "Ge16 2.50, Ge27 2.51, Ge31 2.51"}, "loewdin_charges_e": {"Ge11": 0.07, "Ge15": -0.1, "mean of all atoms": 0.03}, "gap_eV": {"r²SCAN+rVV10": 0.66, "HSE06-D3(BJ)": 1.02}, "band_edges_from_the_vacuum_eV": {"r²SCAN+rVV10": {"highest_filled": -4.98, "lowest_empty": -4.32}, "HSE06-D3(BJ)": {"highest_filled": -5.08, "lowest_empty": -4.06}}, "dipole_e_Å": 0.04}, {"state": "the leaving gas", "is": "a molecule of HCl", "lengths_Å": {"Cl146–H145": 1.28}, "stiff_vibrations_per_cm": [2973], "bonded_neighbours_Å": {"H145": "Cl146 1.28", "Cl146": "H145 1.28"}, "loewdin_charges_e": {"H145": 0.28, "Cl146": -0.19, "mean of all atoms": 0.05}, "homo_lumo_gap_eV": {"r²SCAN+rVV10": 7.77, "HSE06-D3(BJ)": 8.29}}]}, "structures": {"about": "Positions in Å of the reacting groups and the atoms that hold them, with the vacuum along +z. The slab is periodic in its plane, so two bonded atoms may be printed a cell apart. The minima and saddles are r²SCAN+rVV10's.", "the path's start": "Ge11 8.88 8.25 15.93; Sn12 11.57 8.32 16.42; Ge15 9.00 12.11 15.78; Ge16 11.50 12.22 16.23; Sn23 8.05 6.04 14.70; Ge27 8.31 10.14 14.48; Ge31 8.20 13.91 14.31; H145 8.16 12.15 17.07; Cl146 7.72 8.57 17.78", "the saddle": "Ge11 8.98 8.18 15.56; Sn12 11.56 8.13 16.48; Ge15 8.72 12.10 16.09; Ge16 11.07 12.09 15.22; Sn23 8.00 5.94 14.67; Ge27 8.27 10.23 14.48; Ge31 8.19 13.84 14.37; H145 6.67 9.40 17.40; Cl146 7.48 8.59 17.98", "the path's end": "Ge11 8.99 8.19 15.55; Sn12 11.57 8.14 16.48; Ge15 8.73 12.09 16.10; Ge16 11.07 12.09 15.22; Sn23 8.00 5.94 14.66; Ge27 8.27 10.23 14.48; Ge31 8.19 13.84 14.38; H145 7.02 7.41 17.93; Cl146 7.45 8.62 17.97"}, "notes_on_the_results": {"doubts": ["A further relaxation, which began with an unpaired electron on each lone dangling bond, lowered the surface before the step by 0.36 eV in r²SCAN+rVV10, and the values use that form. The way to it wasn't calculated, and any other state with two such bonds may be too high by about as much.", "At the saddle none of the step's own bonds is clearly forming or breaking: each is either well beyond a bond's length or little changed by the unstable mode, in which H145 moves most. So it's either a very loose saddle or that of another motion on the way, such as a group's turning. Values that rest on it are this path's, and a better path may lie lower."]}, "run_times": ["relaxations with the learned potential PET-MAD and D3(BJ) (146 atoms): 29 s on 8 vCPUs (AMD EPYC).", "r²SCAN+rVV10 relaxation in our DFT code, with the learned potential PET-MAD choosing the steps, 10 runs (144 to 148 atoms): 116 to 545 s each on 16 vCPUs (AMD EPYC, Intel Xeon).", "r²SCAN+rVV10 single point in our DFT code, with a search for lower electronic states, 14 runs (144 to 146 atoms): 237 to 3,215 s each on 16 vCPUs (AMD EPYC, AMD EPYC 9755, Intel Xeon).", "search for the step's paths with the learned potential PET-MAD and D3(BJ), 2 runs (146 atoms): 562 to 2,093 s each on 16 vCPUs (AMD EPYC).", "r²SCAN+rVV10 search for saddles and their ends in our DFT code, with the learned potential PET-MAD choosing the steps, 2 runs (146 atoms): 9,585 to 30,384 s each on 16 vCPUs (Intel Xeon).", "search for the lowest product with the learned potential PET-MAD and D3(BJ) (146 atoms): 236 s on 16 vCPUs (AMD EPYC).", "r²SCAN+rVV10 relaxation of a molecule in our DFT code, with the learned potential PET-MAD choosing the steps, 2 runs (2 atoms): 19 to 46 s each on 8 vCPUs (AMD EPYC, Intel Xeon).", "r²SCAN+rVV10 single point of a molecule in our DFT code, with a search for lower electronic states, 2 runs (2 atoms): 18 to 41 s each on 8 vCPUs (AMD EPYC 9755, Intel Xeon).", "rev-vdW-DF2 single point of a molecule in our DFT code, with a search for lower electronic states, 2 runs (2 atoms): 12 to 26 s each on 8 vCPUs (AMD EPYC 9755, Intel Xeon).", "RPBE single point of a molecule in our DFT code, with a search for lower electronic states, 2 runs (2 atoms): 6 to 14 s each on 8 vCPUs (AMD EPYC 9755, Intel Xeon).", "HSE06-D3(BJ) single point of a molecule in our DFT code, with a search for lower electronic states, 2 runs (2 atoms): 11 to 29 s each on 8 vCPUs (AMD EPYC 9755, Intel Xeon).", "rev-vdW-DF2 single point in our DFT code, with a search for lower electronic states, 2 runs (144 to 146 atoms): 151 to 181 s each on 16 vCPUs (AMD EPYC).", "RPBE single point in our DFT code, with a search for lower electronic states, 2 runs (144 to 146 atoms): 162 to 298 s each on 16 vCPUs (AMD EPYC, Intel Xeon).", "a run of our DFT code that needed more memory, 2 runs (144 to 146 atoms): 409 to 511 s each on 16 vCPUs (AMD EPYC).", "HSE06-D3(BJ) single point in our DFT code, with a search for lower electronic states, 2 runs (144 to 146 atoms): 784 to 1,785 s each on 32 vCPUs (Intel Xeon).", "r²SCAN+rVV10 force constants by finite differences in our DFT code, 4 runs (144 to 146 atoms): 1,366 to 5,294 s each on 16 vCPUs (AMD EPYC, Intel Xeon).", "r²SCAN+rVV10 force constants by finite differences in our DFT code, 2 runs (2 atoms): 29 to 47 s each on 8 vCPUs (AMD EPYC 9755, Intel Xeon).", "rev-vdW-DF2 single points on 3 structures in our DFT code, with a search for lower electronic states (146 atoms): 676 s on 16 vCPUs (AMD EPYC).", "RPBE single points on 3 structures in our DFT code, with a search for lower electronic states (146 atoms): 819 s on 16 vCPUs (AMD EPYC 9755).", "HSE06-D3(BJ) single points on 3 structures in our DFT code, with a search for lower electronic states (146 atoms): 137 s on one H100."]}